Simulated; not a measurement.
{"fragment": "SiO", "formula": "SiO", "face": "Al₃Ti(110)", "about": "Part of a survey of atoms and small clusters of C, B, Si and P, some with N or O, which a precursor or co-reactant might leave in the thermal atomic layer deposition of Al3Ti on itself. The slab was cut from the crystal at rev-vdW-DF2's lattice (a = 3.833, c = 8.610 Å), and is 8.1 Å thick, with its lowest 57% of atoms held and Al outermost. In rev-vdW-DF2 it had the lowest surface energy of 23 endings of 9 low-index faces that aren't polar, each in its smallest cell, at chemical potentials midway between those of the film's equilibria with its two neighbouring solids. In rev-vdW-DF2's tests of this slab with Cl, CO and an adatom, a finer k-mesh than the energies' moved an energy of adsorption by up to 0.03 eV (1.9%), a wider cell (where the site was the same) by 0.007 eV (0.5%), and more held layers by 0.07 eV (4.5%), where the percentages are of those energies' mean size.", "method": "Plane-wave PAW DFT. rev-vdW-DF2 made the structures and vibrations, from starts that learned potentials proposed, and r²SCAN+rVV10, optB88-vdW and RPBE are single points on those structures. optB88-vdW is close kin to rev-vdW-DF2, so their agreement shows little, and RPBE has no dispersion, so it binds large fragments too weakly. A star marks what is adsorbed. Each fragment is alone in its cell on a clean face, where a film that grows is crowded and rough. Energies are electronic, with no zero-point energy unless they say so. The slab is Al66Ti18, with its lowest 48 atoms held, in a cell of 1.40 nm² by 22.5 Å, with a dipole correction. Its k-mesh is 2×2 shifted for structures and 3×3 shifted for energies, which are extrapolated from a Gaussian smearing of 0.2 eV. Each energy had a search for lower electronic states. rev-vdW-DF2's also tested for a magnet, and the other methods have spin only where it found one. Free molecules and solids were relaxed in rev-vdW-DF2 too, in cells and meshes of their own, and each method has one cutoff for them and the slab. Atoms count as bonded within 1.22 times the sum of their covalent radii plus 0.1 Å, and hollows of different stacking aren't told apart. Wavenumbers are with the slab held still, so by the reduced mass the stretch of a bond to one of its atoms is too low, by up to about half where that atom is much the lighter.", "search": "The learned potential PET-MAD relaxed 40 starts, which were made by docking it at random sites. It then tried 16 changes to the lowest. Another learned potential relaxed 48 more starts. DFT relaxed 5 of the proposed structures.", "known_errors": ["Against 9 binding energies of H, O and small molecules on Ru, Rh and Ir, derived from measurements, the mean absolute error was 0.33 eV (29% of the mean size) in rev-vdW-DF2, 0.49 (43%) in r²SCAN+rVV10, 0.33 (29%) in optB88-vdW and 0.29 (25%) in RPBE. In rev-vdW-DF2, all of them were too strong. RPBE's error is mostly that of NH₃ and two alkanes, which it binds too weakly or not at all. In rev-vdW-DF2, 7 differences between them of over 0.2 eV (0.61 on average) were 25% off, and 100% had the right sign. So rev-vdW-DF2 missed our pass mark (0.2 eV and 25%, with differences under 50% off and 85% right in sign). Trends between faces are barely tested. No measured case had a halogen, a precursor or a large ligand, or was on Mo or a compound.", "No measured case had B, Si, P, a bare cluster or a C–C scission, and the error in an energy of formation grows with each atom.", "A random 75 early fragments were searched again, about three times as hard and from another seed. In rev-vdW-DF2 that found a state over 0.1 eV lower (3% of a mean formation energy) in 6 of them, by at most 0.8 eV. The larger ones among them had had about 50 to 65 starts on PET-MAD, where later ones have 112."], "first_starts_that_became_something_else_on_PET-MAD": {"O* + Si*": 5}, "adsorption_energy_eV": {"reaction": "SiO(g) → SiO*", "rev-vdW-DF2": -2.56, "r²SCAN+rVV10": -2.84, "optB88-vdW": -2.55, "RPBE": -1.88, "range": "0.96 eV, 39% of their mean size (0.29 eV without RPBE)", "signs": "agree"}, "formation_energy_eV": {"reaction": "H2O(g) + SiH4(g) → SiO* + 3 H2(g)", "rev-vdW-DF2": -1.25, "r²SCAN+rVV10": -1.08, "optB88-vdW": -1.33, "RPBE": -0.53, "range": "0.80 eV, 76% of their mean size (0.25 eV without RPBE)", "signs": "agree"}, "desorption": {"about": "Whole, by detailed balance with an ideal gas, assuming that every collision sticks with no barrier, on 15 sites a nm². It may react sooner. The adsorbate's atoms vibrate harmonically on a rigid slab, with imaginary modes and those under 50 cm⁻¹ raised to that, which understates the entropy of what is loosely bound.", "°C": [200, 300, 400], "rev-vdW-DF2_zero_point_change_on_adsorbing_eV": 0.03, "free_energy_of_adsorption_at_10_Pa_eV": {"rev-vdW-DF2": [-1.33, -1.08, -0.83], "r²SCAN+rVV10": [-1.61, -1.36, -1.11], "optB88-vdW": [-1.33, -1.08, -0.83], "RPBE": [-0.66, -0.41, -0.16]}, "log10_rate_constant_per_s": {"rev-vdW-DF2": [-10.1, -5.5, -2.2], "r²SCAN+rVV10": [-13.1, -7.9, -4.3], "optB88-vdW": [-10.0, -5.4, -2.2], "RPBE": [-2.9, 0.5, 2.8], "range": [10.2, 8.4, 7.1], "range_without_RPBE": [3.1, 2.5, 2.1]}}, "in_rev-vdW-DF2": {"bonded": "O to 2 Al and 1 Ti; Si to 2 Al and 1 Ti", "bonds_to_the_slab_Å": {"O1–Al(s)": [1.91, 1.91], "O1–Ti(s)": [2.3], "Si2–Al(s)": [2.55, 2.56], "Si2–Ti(s)": [2.77]}, "own_bonds_Å": {"O1–Si2": 1.85}, "bader_charge_e": -2.05, "bader_charges_e": {"O1": -1.74, "Si2": -0.3}, "work_function_eV": {"clean": 4.3, "with_it": 4.39}, "d_band_centre_of_the_bonded_atoms_when_clean_eV": 1.23, "largest_move_of_a_slab_atom_Å": 0.11, "wavenumbers_cm-1": "179 209 219 291 390 449", "poses_and_their_eV_above_it_on_the_structures_mesh": [["O to 2 Al and 1 Ti; Si to 2 Al and 1 Ti", 0.0], ["O to 2 Al; Si to 5 Al", 0.17], ["O to 1 Al; Si to 3 Al and 1 Ti", 0.3]], "structure_Å": "O1 0.00 0.00 0.72; Si2 0.00 1.70 1.45; Ti(s) 0.00 1.15 -1.27; Al(s) -1.46 -0.99 0.00; Al(s) 1.46 -0.99 0.00; Al(s) 1.44 3.29 0.06; Al(s) -1.44 3.28 0.05"}, "doubts": ["Some of these results are doubtful; see the notes after them."], "notes_on_the_results": {"doubts": ["In DFT 1 of its 5 starts didn't stay whole, and the lowest of those became O* + Si*, so this minimum may be a high and short-lived one, whose energy is no guide to how strongly the face binds it."]}, "run_times": ["a search for a fragment's poses with the learned potential PET-MAD (86 atoms): 188 s on 16 vCPUs (AMD EPYC).", "relaxations with a learned potential, and not DFT (86 atoms): 4 s on one shared H100.", "rev-vdW-DF2 relaxation of a slab, 6 runs (84 to 86 atoms): 22 to 103 s each on 16 vCPUs (AMD EPYC, Intel Xeon).", "rev-vdW-DF2 single point on a slab, with a search for lower electronic states, 3 runs (84 to 86 atoms): 23 to 317 s each on 16 vCPUs (AMD EPYC, Intel Xeon).", "r²SCAN+rVV10 single point on a slab, with a search for lower electronic states, 2 runs (84 to 86 atoms): 110 to 223 s each on 16 vCPUs (AMD EPYC).", "optB88-vdW single point on a slab, with a search for lower electronic states, 2 runs (84 to 86 atoms): 43 to 64 s each on 16 vCPUs (AMD EPYC, Intel Xeon).", "RPBE single point on a slab, with a search for lower electronic states, 2 runs (84 to 86 atoms): 26 to 31 s each on 16 vCPUs (AMD EPYC).", "rev-vdW-DF2 force constants of an adsorbate by finite differences in the DFT code (86 atoms): 301 s on 16 vCPUs (AMD EPYC)."]}